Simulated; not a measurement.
{"material": "amorphous SiO₂/largely crystalline HfO₂ with an oxide layer of 50% La and 50% Nb, at 10.9×10¹⁴ cations/cm²", "family": "thinner and thicker dipole layers between amorphous silica and largely crystalline hafnia", "design": {"dopant": "La", "codopant": "Nb", "share": 50, "cations": 12}, "added_cations_1e14_per_cm2": {"La": 5.44, "Nb": 5.44}, "method": "Learned potentials made this structure. NEP89 quenched the two films, and PET-MAD relaxed them, and then, with every mass set to 25 u, melted the middle of the stack at 5000 K, held it at 3200 K for 4.5 ps, cooled it to 1400 K in 9 ps and then to 100 K, and relaxed it. r²SCAN at 500 eV (PAW, Γ point, dipole correction) then relaxed it for up to 12 steps, towards 0.12 eV/Å. Atoms tagged 0 stayed where the potentials put them, and those tagged 2 moved as one body. The undoped stacks' and crystalline oxides' values were calculated beforehand in the DFT code, with the same PAW files. A threshold shift is the vacuum step of a blank, which is the same stack with a layer of HfO₂, less this stack's. The blank's layer has as many cations as this one. What HSE06 adds to the blank is taken from a blank with eight. No cell was tested for whether bonds still join the silica to the hafnia.", "check_against_measurements": "At this dose the method failed its check. With La, Al and Y, mean shifts from the blank were 0.37 V off, where predicting no shift gives 0.29, though the three came out in the measured order. From the stack with no layer, which wasn't the check's zero, they were 0.20 V off. The measured values were interpolated or scaled from other doses, and the other elements and quantities are unchecked at this one. Measured with La alone, in other stacks: −55 mV for each 10¹⁴/cm² (Suarez-Segovia et al., IEEE Electron Device Letters), and −0.35 V from a cap of unknown dose (Sato et al., VLSI Symposium 2008). No measured shift was compared for Nb.", "limits": "There is no silicon channel, gate metal or fixed charge, and the layer was put at the interface by hand. The potentials have no explicit long-range electrostatics. PET-MAD's energies favour large dipoles more than r²SCAN's do, so it probably exaggerates differences between layers. The slab's free faces can set its gap. The melt's height is fixed by an assumed volume for each oxide, which the added thickness mostly repeats.", "note": "This is one small glass. Its step scatters from glass to glass by 0.6 to 1.2 V, depending on the layer, so only the mean of many is a prediction. A state's shares are as the DFT code divides it among the atoms, and another division would give other shares.", "zero_of_the_shifts": "The blank only adds HfO₂ to HfO₂, which should shift nothing, yet its vacuum step lies 0.41 ± 0.05 V from that of the stack with no layer, for an unknown cause. So the zero of these shifts is unsure by about that much, and those from the blank were mostly more negative than the measured ones.", "threshold_shift_of_all_cells_V": {"mean": -0.447, "standard_error": 0.075, "cells": 128, "mean_from_the_stack_with_no_layer": -0.037}, "r2SCAN": {"vacuum_step_hafnia_less_silica_eV": -2.111, "slab_gap_eV": 3.031, "highest_filled_state_shares": {"O": 0.95, "Si": 0.02, "Hf": 0.0, "La": 0.02, "Nb": 0.01}, "lowest_empty_state_shares": {"O": 0.3, "Si": 0.0, "Hf": 0.04, "La": 0.01, "Nb": 0.65}, "threshold_shift_V": 0.753, "largest_force_left_eV_per_angstrom": 0.084, "dopants": {"La": {"effective_coordination_number": 5.24, "oxygen_bond_angstrom": 2.43, "share_of_its_oxygens_on_Si": 0.35, "share_of_its_oxygens_on_Hf": 0.38}, "Nb": {"effective_coordination_number": 4.8, "oxygen_bond_angstrom": 1.932, "share_of_its_oxygens_on_Si": 0.3, "share_of_its_oxygens_on_Hf": 0.44}}, "Si_O_Si_bridges": 40, "oxygens_on_one_Si": 16, "O_O_bonds": 0}, "structure_from_the_learned_potentials": {"cell_angstrom": [10.5, 10.5, 31.0], "elements": "O Si O Si O O O Si Si Si Si O O O O O O O Si O O O O O O O O Si Si O O O Si Si Si Si O O O O O Si O Si Si O O Si O O O Si Si Si O O Si O O O O O O O O O O Si Si O O Si O O O O Hf O Hf O Hf O O O O O O O Hf O O O O Hf O Hf Hf Hf Hf Hf O O O O O O O O Hf Hf O O O O O O O O Hf Hf O O Hf O Hf O O Hf O Hf O Hf O O Hf O Hf O Hf Hf O Hf O O O O O La La La La Nb O O O Nb O La O O O O O O O O La Nb O O Nb O Nb O O Nb O O O O", "tags": "111000110111011110001100110111010010110011110001111000000001000001000001122112111111121221121221221122221211112111222112122222222112112122121122111111111111111111111111111111111111", "positions_angstrom": [[8.96, 6.407, 18.003], [2.4, 9.865, 11.729], [6.286, 2.827, 9.458], [8.991, 2.382, 6.294], [5.299, 9.043, 7.193], [9.316, 6.219, 5.208], [3.843, 9.254, 11.402], [9.388, 1.18, 11.498], [4.609, 7.704, 7.776], [9.634, 5.718, 11.484], [6.788, 4.93, 12.778], [1.864, 10.423, 10.287], [9.418, 9.768, 7.555], [9.056, 1.763, 12.953], [7.008, 5.4, 9.57], [5.956, 8.05, 11.874], [3.715, 6.617, 11.631], [3.86, 3.095, 8.081], [1.38, 1.75, 6.653], [6.755, 5.609, 5.2], [10.045, 1.042, 16.492], [4.685, 7.752, 9.391], [10.026, 8.776, 5.207], [5.055, 3.831, 5.941], [5.83, 4.297, 11.616], [8.372, 1.397, 10.21], [8.08, 2.36, 7.648], [4.551, 7.847, 11.013], [6.921, 3.892, 15.476], [9.703, 7.301, 11.876], [10.437, 7.407, 7.405], [5.62, 10.188, 13.908], [5.292, 5.45, 5.874], [2.692, 6.386, 6.225], [2.684, 0.963, 9.367], [8.342, 5.941, 8.833], [4.47, 4.937, 9.484], [9.549, 5.577, 9.85], [0.071, 2.704, 6.566], [8.96, 0.892, 5.589], [0.289, 2.029, 11.137], [1.157, 5.864, 16.635], [7.538, 5.331, 16.078], [10.364, 8.683, 11.349], [9.948, 10.167, 6.057], [8.339, 5.241, 7.393], [8.464, 3.611, 5.375], [7.363, 1.694, 8.955], [9.578, 10.061, 11.678], [1.314, 8.696, 12.066], [2.6, 3.474, 12.877], [4.161, 2.634, 6.559], [5.199, 0.071, 7.708], [8.218, 5.172, 5.774], [0.951, 0.298, 6.054], [2.693, 2.35, 5.887], [10.4, 7.28, 5.774], [2.547, 5.174, 7.318], [3.906, 0.121, 8.686], [10.438, 8.591, 9.736], [8.208, 7.57, 8.674], [5.4, 6.366, 7.241], [3.919, 6.022, 5.19], [6.625, 0.3, 8.415], [1.715, 1.569, 8.216], [3.01, 2.14, 10.462], [4.995, 1.237, 6.582], [9.597, 8.398, 8.405], [3.162, 4.442, 8.646], [3.12, 7.67, 7.119], [1.366, 6.71, 5.373], [5.888, 4.325, 9.981], [1.11, 6.184, 18.292], [1.77, 9.686, 25.805], [1.771, 6.188, 25.81], [2.481, 4.433, 20.034], [6.597, 2.697, 20.299], [1.768, 2.685, 25.806], [6.484, 9.619, 20.42], [10.308, 7.836, 19.985], [3.886, 0.992, 21.68], [0.146, 4.675, 16.196], [3.074, 10.275, 17.325], [2.768, 6.156, 21.848], [5.111, 7.908, 20.264], [4.175, 4.438, 23.796], [0.526, 7.381, 16.291], [9.425, 4.443, 23.795], [2.921, 7.936, 25.381], [7.959, 6.21, 21.941], [0.112, 9.539, 22.058], [9.428, 7.936, 23.796], [4.082, 7.918, 14.25], [2.918, 0.936, 25.378], [6.696, 0.938, 23.992], [1.282, 6.125, 20.409], [0.335, 9.686, 24.276], [5.586, 6.187, 24.28], [3.795, 7.947, 21.716], [9.069, 7.903, 21.671], [9.422, 0.942, 23.793], [1.45, 4.438, 23.991], [9.461, 9.69, 25.744], [9.459, 2.69, 25.746], [5.285, 6.118, 22.115], [9.463, 6.188, 25.752], [2.71, 9.76, 21.912], [1.934, 1.832, 15.572], [1.376, 1.091, 17.319], [9.087, 4.471, 21.721], [6.7, 4.439, 23.99], [0.039, 6.216, 22.084], [0.024, 2.722, 22.114], [10.41, 4.441, 20.183], [4.171, 0.937, 23.796], [7.022, 6.187, 25.809], [4.212, 9.688, 25.754], [2.74, 2.669, 21.831], [3.901, 4.404, 21.653], [8.167, 0.938, 25.378], [10.452, 0.847, 20.308], [4.212, 6.185, 25.749], [8.171, 7.937, 25.38], [1.455, 7.937, 23.99], [2.918, 4.435, 25.38], [7.019, 2.69, 25.807], [6.702, 7.936, 23.992], [5.582, 2.689, 24.28], [7.021, 9.686, 25.806], [9.042, 0.925, 21.709], [5.36, 3.83, 15.891], [5.583, 9.686, 24.281], [7.649, 0.834, 20.182], [8.032, 9.638, 21.965], [0.332, 2.688, 24.277], [5.948, 6.047, 13.59], [8.169, 4.438, 25.379], [1.446, 0.937, 23.989], [1.215, 2.69, 20.406], [0.334, 6.188, 24.28], [5.276, 2.691, 22.093], [6.468, 6.242, 20.431], [4.177, 7.943, 23.799], [4.209, 2.687, 25.748], [6.091, 6.441, 18.173], [3.571, 2.314, 18.016], [7.738, 4.548, 20.083], [4.131, 4.479, 17.77], [7.737, 0.671, 17.107], [9.165, 4.022, 18.029], [3.903, 1.378, 14.337], [7.384, 7.001, 16.995], [5.258, 9.776, 22.089], [0.731, 9.63, 18.388], [0.36, 4.77, 11.975], [10.274, 8.01, 17.94], [0.769, 2.646, 18.411], [3.569, 5.71, 13.603], [1.938, 4.386, 9.702], [5.061, 1.097, 20.026], [2.516, 0.42, 12.93], [8.646, 8.732, 17.338], [6.069, 9.925, 18.408], [2.665, 5.577, 16.148], [5.44, 1.023, 16.388], [8.007, 2.71, 21.82], [10.265, 2.589, 14.656], [4.54, 0.663, 17.951], [8.095, 2.85, 15.952], [7.087, 2.619, 18.37], [1.275, 9.747, 20.494], [7.632, 7.945, 20.128], [1.668, 3.314, 11.273], [5.186, 4.444, 20.047], [2.254, 8.032, 20.243], [5.744, 8.382, 13.792], [2.37, 0.805, 20.037], [6.787, 7.997, 15.499], [7.019, 3.744, 13.867], [8.252, 5.267, 12.205]]}, "structure_after_r2SCAN": {"cell_angstrom": [10.5, 10.5, 31.0], "elements": "O Si O Si O O O Si Si Si Si O O O O O O O Si O O O O O O O O Si Si O O O Si Si Si Si O O O O O Si O Si Si O O Si O O O Si Si Si O O Si O O O O O O O O O O Si Si O O Si O O O O Hf O Hf O Hf O O O O O O O Hf O O O O Hf O Hf Hf Hf Hf Hf O O O O O O O O Hf Hf O O O O O O O O Hf Hf O O Hf O Hf O O Hf O Hf O Hf O O Hf O Hf O Hf Hf O Hf O O O O O La La La La Nb O O O Nb O La O O O O O O O O La Nb O O Nb O Nb O O Nb O O O O", "tags": "111000110111011110001100110111010010110011110001111000000001000001000001122112111111121221121221221122221211112111222112122222222112112122121122111111111111111111111111111111111111", "positions_angstrom": [[8.818, 6.167, 17.786], [2.34, 9.806, 11.683], [6.276, 2.832, 9.417], [8.991, 2.382, 6.294], [5.299, 9.043, 7.193], [9.316, 6.219, 5.208], [3.803, 9.21, 11.416], [9.301, 1.09, 11.468], [4.609, 7.704, 7.776], [9.6, 5.649, 11.476], [6.726, 4.866, 12.694], [1.834, 10.349, 10.228], [9.418, 9.768, 7.555], [8.829, 1.621, 12.896], [7.0, 5.414, 9.555], [5.915, 7.95, 11.798], [3.618, 6.583, 11.548], [3.86, 3.095, 8.081], [1.38, 1.75, 6.653], [6.755, 5.609, 5.2], [9.963, 0.784, 16.193], [4.66, 7.76, 9.375], [10.026, 8.776, 5.207], [5.055, 3.831, 5.941], [5.748, 4.299, 11.531], [8.362, 1.367, 10.161], [8.08, 2.36, 7.648], [4.494, 7.805, 10.981], [6.777, 3.676, 15.289], [9.662, 7.226, 11.892], [10.437, 7.407, 7.405], [5.675, 10.09, 13.808], [5.292, 5.45, 5.874], [2.692, 6.386, 6.225], [2.663, 0.918, 9.352], [8.342, 5.941, 8.833], [4.469, 4.976, 9.426], [9.54, 5.539, 9.844], [0.071, 2.704, 6.566], [8.96, 0.892, 5.589], [0.235, 1.945, 11.25], [0.995, 5.635, 16.374], [7.374, 5.104, 15.91], [10.316, 8.603, 11.342], [9.948, 10.167, 6.057], [8.339, 5.241, 7.393], [8.464, 3.611, 5.375], [7.349, 1.693, 8.931], [9.51, 9.976, 11.634], [1.26, 8.652, 12.058], [2.571, 3.414, 12.829], [4.161, 2.634, 6.559], [5.199, 0.071, 7.708], [8.218, 5.172, 5.774], [0.951, 0.298, 6.054], [2.693, 2.35, 5.887], [10.4, 7.28, 5.774], [2.547, 5.174, 7.318], [3.906, 0.121, 8.686], [10.44, 8.518, 9.739], [8.208, 7.57, 8.674], [5.4, 6.366, 7.241], [3.919, 6.022, 5.19], [6.625, 0.3, 8.415], [1.715, 1.569, 8.216], [2.973, 2.074, 10.465], [4.995, 1.237, 6.582], [9.597, 8.398, 8.405], [3.162, 4.442, 8.646], [3.12, 7.67, 7.119], [1.366, 6.71, 5.373], [5.874, 4.335, 9.91], [0.95, 5.932, 18.028], [1.506, 9.383, 25.522], [1.507, 5.885, 25.526], [2.276, 4.152, 19.767], [6.403, 2.387, 20.011], [1.504, 2.382, 25.522], [6.28, 9.324, 20.14], [10.136, 7.59, 19.733], [3.664, 0.689, 21.394], [-0.003, 4.438, 15.942], [2.947, 9.995, 17.076], [2.536, 5.86, 21.588], [4.91, 7.619, 19.991], [3.911, 4.135, 23.513], [0.367, 7.138, 16.015], [9.16, 4.14, 23.512], [2.656, 7.633, 25.098], [7.726, 5.914, 21.663], [-0.131, 9.247, 21.79], [9.164, 7.632, 23.513], [4.032, 7.85, 14.179], [2.653, 0.633, 25.095], [6.431, 0.635, 23.709], [1.075, 5.841, 20.149], [0.07, 9.383, 23.993], [5.321, 5.884, 23.997], [3.58, 7.652, 21.427], [8.842, 7.605, 21.381], [9.157, 0.639, 23.51], [1.186, 4.135, 23.708], [9.197, 9.387, 25.461], [9.195, 2.387, 25.462], [5.046, 5.82, 21.833], [9.198, 5.884, 25.468], [2.47, 9.462, 21.654], [1.896, 1.691, 15.41], [1.272, 0.838, 17.061], [8.861, 4.175, 21.43], [6.435, 4.136, 23.707], [-0.198, 5.923, 21.806], [-0.212, 2.426, 21.842], [10.21, 4.15, 19.917], [3.907, 0.634, 23.512], [6.758, 5.884, 25.526], [3.948, 9.386, 25.47], [2.516, 2.372, 21.556], [3.679, 4.104, 21.371], [7.902, 0.635, 25.094], [10.25, 0.554, 20.046], [3.948, 5.882, 25.466], [7.907, 7.634, 25.097], [1.19, 7.634, 23.706], [2.653, 4.132, 25.096], [6.754, 2.386, 25.524], [6.438, 7.633, 23.708], [5.317, 2.386, 23.996], [6.756, 9.383, 25.523], [8.821, 0.617, 21.43], [5.206, 3.582, 15.683], [5.318, 9.383, 23.997], [7.439, 0.529, 19.955], [7.794, 9.316, 21.694], [0.068, 2.385, 23.993], [5.916, 5.984, 13.53], [7.905, 4.135, 25.096], [1.182, 0.634, 23.706], [1.002, 2.4, 20.141], [0.07, 5.886, 23.997], [5.043, 2.381, 21.815], [6.257, 5.938, 20.156], [3.913, 7.64, 23.515], [3.944, 2.384, 25.465], [5.899, 6.131, 17.952], [3.447, 2.032, 17.838], [7.528, 4.249, 19.8], [3.919, 4.218, 17.534], [7.597, 0.362, 16.678], [8.992, 3.737, 17.749], [3.929, 1.33, 14.143], [7.236, 6.771, 16.85], [5.018, 9.469, 21.814], [0.62, 9.358, 18.152], [0.325, 4.699, 11.964], [10.15, 7.766, 17.683], [0.59, 2.365, 18.156], [3.509, 5.64, 13.504], [1.939, 4.339, 9.703], [4.878, 0.745, 19.767], [2.418, 0.396, 12.849], [8.534, 8.519, 17.158], [5.937, 9.631, 18.112], [2.509, 5.365, 15.898], [5.295, 0.823, 16.149], [7.785, 2.419, 21.544], [10.269, 2.407, 14.426], [4.409, 0.377, 17.694], [7.955, 2.628, 15.729], [6.955, 2.259, 18.116], [1.066, 9.449, 20.237], [7.432, 7.638, 19.826], [1.625, 3.244, 11.245], [4.98, 4.136, 19.779], [2.077, 7.736, 19.965], [5.702, 8.272, 13.713], [2.169, 0.51, 19.776], [6.744, 7.853, 15.388], [6.849, 3.588, 13.684], [8.22, 5.166, 12.18]]}, "run_times": ["melt and quench of 2 cells with the learned potential PET-MAD, 64 runs (180 atoms): 2,250 to 5,180 s each on 4 vCPUs (AMD EPYC, Intel Xeon).", "r²SCAN relaxation, 128 runs (180 atoms): 137 to 967 s each on 16 vCPUs (AMD EPYC, Intel Xeon).", "HSE06 single point, 4 runs (180 atoms): 591 to 1,078 s each on 16 vCPUs (AMD EPYC, Intel Xeon)."]}